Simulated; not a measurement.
{"formula": "Pd2SbTe2", "space_group": "P6_3/mmc", "property": "one free layer's structure and bands, and the energy to peel it off the crystal", "method": {"name": "r²SCAN+rVV10", "program": "dft", "known_error": "In our tests its exfoliation energies lay within the wide scatter of measurements for three crystals and 35% under the one measurement for a fourth, and of gapless layers only graphene has been compared, whose work function it put 0.3 eV too low."}, "notes": ["The layer's values leave out spin–orbit coupling.", "The shortest contact between the crystal's layers is Te–Te.", "The layer was relaxed with about 14 Å of vacuum between its images, keeping its symmetry, and wasn't tested for distortions or unstable vibrations. Its cell is converged to about 0.3% by its stress, with any steps made between relaxations in fixed cells.", "The space group and the ground state are the bulk crystal's, as are the sizes of the errors in the later notes, though their warnings about the method hold for the layer too."], "values": {"exfoliation_energy_meV_per_Å2": 38.7, "exfoliation_energy_meV_per_atom": 112, "layer_band_gap_eV": 0.0, "layer_states_at_fermi_level_per_eV_per_atom": 0.48, "layer_work_function_eV": 4.99, "layer_magnetic_order": "none", "layer_thickness_between_outermost_nuclei_Å": 5.45, "layer_strain_when_freed_percent": -1.1, "layer_spacing_in_the_crystal_Å": 7.87, "shortest_contact_between_layers_Å": 3.41}, "structure": {"free_layer": {"layer_group_in_its_standard_setting": "p-6m2", "cell": {"a": 4.052, "b": 4.052, "gamma": 120.0}, "columns": ["element", "x", "y", "height_Å"], "atoms": [["Pd", 0.6667, 0.3333, -1.406], ["Pd", 0.6667, 0.3333, 1.406], ["Sb", 0.3333, 0.6667, 0.0], ["Te", 0.0, 0.0, -2.726], ["Te", 0.0, 0.0, 2.726]], "relaxed_in": "r²SCAN+rVV10"}, "bulk_crystal": {"cell": {"a": 4.098, "c": 15.74}, "sites": [["Pd", "4e", 0, 0, 0.161], ["Sb", "2c", "1/3", "2/3", 0.25], ["Te", "4f", "1/3", "2/3", 0.578]], "relaxed_in": "r²SCAN+rVV10", "starting_structure": "a calculated one from the Alexandria database"}}, "ground_state": {"method": "r²SCAN+rVV10", "program": "dft", "energy_above_hull_meV_per_atom": 0, "magnetic_order": "none"}, "run_times": {"this_property": ["r²SCAN+rVV10 single point, 6 runs (10 atoms, 980 k-points): 14 to 55 s each on 16 vCPUs (AMD EPYC), summing to 2.9 min.", "r²SCAN+rVV10 single point, 4 runs (5 atoms, 196 k-points, cell with vacuum): from 11 s to 20 s (spin-polarised) on 4 vCPUs (AMD EPYC), summing to 67 s.", "r²SCAN+rVV10 relaxation in a fixed cell, 3 runs (5 atoms, 196 k-points, cell with vacuum): from 17 s (4 steps) to 25 s (5 steps) on 4 vCPUs (AMD EPYC), summing to 63 s.", "r²SCAN+rVV10 single point with band energies (5 atoms, 196 k-points, bands at 96 k-points, cell with vacuum): 11 s on 16 vCPUs (AMD EPYC).", "Together these used 58 vCPU-minutes."]}}